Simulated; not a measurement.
{"formula": "Ba4SnP4", "space_group": "P4_2/nmc", "property": "infrared spectrum", "method": {"name": "r²SCAN+rVV10, from the harmonic vibrations at Γ and the Born charges, with the response to a field in r²SCAN", "program": "dft", "known_error": "In our tests of r²SCAN on 200 measured infrared and Raman lines of 41 crystals, half of the frequencies were within 1.6% and nine in ten within 7%, soft ones worst, but no intensity was compared with a measurement."}, "notes": ["By symmetry, the optical modes are 4A1g + 5B1g + 2B2g + 7Eg, seen in Raman spectra alone; 4A2u + 6Eu, seen in infrared spectra alone; and 2A1u + 2A2g + 2B1u + 4B2u, seen in neither.", "Only a few kinds of bond are examined in naming a mode's motion, so it may also stretch others.", "The lines are at their harmonic, transverse frequencies. Stability away from Γ wasn't calculated. Intensities are areas, averaged over directions and for a mole of the formula as it's written. A relative one has the largest as 100, and is null where symmetry forbids the line. Brackets give the direction of the field that is absorbed. Only the main shares of the kinetic energy are given.", "The values leave out spin–orbit coupling."], "caution": "The crystal's structure or ground state is in some doubt; see the notes after the results.", "structure": {"origin_choice": 2, "cell": {"a": 9.259, "c": 6.888}, "sites": [["Ba", "8g", 0.25, 0.021, 0.5767], ["Sn", "2a", 0.75, 0.25, 0.75], ["P", "8g", 0.25, 0.5231, 0.0434]], "relaxed_in": "r²SCAN+rVV10", "starting_structure": "a calculated one from the Alexandria database"}, "values": {"infrared_active_lines": 10, "strongest_line_cm-1": 289, "its_intensity_km_per_mol": 1398, "total_intensity_km_per_mol": 4827, "highest_polar_longitudinal_frequency_cm-1": 327, "lines": [{"frequency_cm-1": 50, "symmetry": "A2g", "relative_intensity": null, "raman_active": false, "kinetic_energy": "Ba 92%"}, {"frequency_cm-1": 56, "symmetry": "B1u", "relative_intensity": null, "raman_active": false, "kinetic_energy": "Ba 99%"}, {"frequency_cm-1": 58, "symmetry": "Eg", "relative_intensity": null, "raman_active": true, "kinetic_energy": "Ba 81%"}, {"frequency_cm-1": 60, "symmetry": "Eu (⊥ c)", "relative_intensity": 5, "raman_active": false, "kinetic_energy": "Ba 82%"}, {"frequency_cm-1": 61, "symmetry": "A1u", "relative_intensity": null, "raman_active": false, "kinetic_energy": "Ba 99%"}, {"frequency_cm-1": 63, "symmetry": "B1g", "relative_intensity": null, "raman_active": true, "kinetic_energy": "Ba 61%, Sn 23%, P 15%"}, {"frequency_cm-1": 66, "symmetry": "Eu (⊥ c)", "relative_intensity": 3, "raman_active": false, "kinetic_energy": "Ba 86%"}, {"frequency_cm-1": 69, "symmetry": "Eg", "relative_intensity": null, "raman_active": true, "kinetic_energy": "Ba 82%"}, {"frequency_cm-1": 72, "symmetry": "A1g", "relative_intensity": null, "raman_active": true, "kinetic_energy": "Ba 99%"}, {"frequency_cm-1": 75, "symmetry": "B1g", "relative_intensity": null, "raman_active": true, "kinetic_energy": "Ba 94%"}, {"frequency_cm-1": 87, "symmetry": "B2g", "relative_intensity": null, "raman_active": true, "kinetic_energy": "Ba 99%"}, {"frequency_cm-1": 87, "symmetry": "A2u (∥ c)", "relative_intensity": 0, "raman_active": false, "kinetic_energy": "Ba 79%, Sn 18%"}, {"frequency_cm-1": 93, "symmetry": "Eg", "relative_intensity": null, "raman_active": true, "kinetic_energy": "Ba 98%"}, {"frequency_cm-1": 93, "symmetry": "B2u", "relative_intensity": null, "raman_active": false, "kinetic_energy": "Ba 100%"}, {"frequency_cm-1": 107, "symmetry": "A1g", "relative_intensity": null, "raman_active": true, "kinetic_energy": "Ba 97%"}, {"frequency_cm-1": 112, "symmetry": "B2u", "relative_intensity": null, "raman_active": false, "kinetic_energy": "Ba 99%"}, {"frequency_cm-1": 120, "symmetry": "Eg", "relative_intensity": null, "raman_active": true, "kinetic_energy": "Sn 45%, P 29%, Ba 26%"}, {"frequency_cm-1": 120, "symmetry": "Eu (⊥ c)", "relative_intensity": 38, "raman_active": false, "kinetic_energy": "P 34%, Ba 34%, Sn 31%"}, {"frequency_cm-1": 127, "symmetry": "A2u (∥ c)", "relative_intensity": 73, "raman_active": false, "kinetic_energy": "P 51%, Ba 40%"}, {"frequency_cm-1": 129, "symmetry": "Eu (⊥ c)", "relative_intensity": 4, "raman_active": false, "kinetic_energy": "P 65%, Ba 25%", "motion": "turns SnP₄ groups"}, {"frequency_cm-1": 130, "symmetry": "B1u", "relative_intensity": null, "raman_active": false, "kinetic_energy": "P 99%", "motion": "turns SnP₄ groups"}, {"frequency_cm-1": 132, "symmetry": "Eg", "relative_intensity": null, "raman_active": true, "kinetic_energy": "P 85%", "motion": "turns SnP₄ groups"}, {"frequency_cm-1": 133, "symmetry": "B1g", "relative_intensity": null, "raman_active": true, "kinetic_energy": "Ba 41%, P 39%, Sn 20%", "motion": "shifts SnP₄ groups"}, {"frequency_cm-1": 146, "symmetry": "A2g", "relative_intensity": null, "raman_active": false, "kinetic_energy": "P 92%", "motion": "turns SnP₄ groups"}, {"frequency_cm-1": 158, "symmetry": "B1g", "relative_intensity": null, "raman_active": true, "kinetic_energy": "P 64%, Sn 35%", "motion": "bends SnP₄ groups"}, {"frequency_cm-1": 163, "symmetry": "Eu (⊥ c)", "relative_intensity": 76, "raman_active": false, "kinetic_energy": "P 83%", "motion": "bends SnP₄ groups"}, {"frequency_cm-1": 163, "symmetry": "A1g", "relative_intensity": null, "raman_active": true, "kinetic_energy": "P 97%", "motion": "bends SnP₄ groups"}, {"frequency_cm-1": 169, "symmetry": "A2u (∥ c)", "relative_intensity": 20, "raman_active": false, "kinetic_energy": "Sn 45%, P 45%", "motion": "bends SnP₄ groups"}, {"frequency_cm-1": 170, "symmetry": "A1u", "relative_intensity": null, "raman_active": false, "kinetic_energy": "P 99%", "motion": "bends SnP₄ groups"}, {"frequency_cm-1": 180, "symmetry": "B2u", "relative_intensity": null, "raman_active": false, "kinetic_energy": "P 100%", "motion": "bends SnP₄ groups"}, {"frequency_cm-1": 180, "symmetry": "B2g", "relative_intensity": null, "raman_active": true, "kinetic_energy": "P 99%", "motion": "bends SnP₄ groups"}, {"frequency_cm-1": 200, "symmetry": "Eg", "relative_intensity": null, "raman_active": true, "kinetic_energy": "P 95%", "motion": "bends SnP₄ groups"}, {"frequency_cm-1": 286, "symmetry": "B1g", "relative_intensity": null, "raman_active": true, "kinetic_energy": "P 79%, Sn 20%", "motion": "stretches Sn–P antisymmetrically"}, {"frequency_cm-1": 289, "symmetry": "Eu (⊥ c)", "relative_intensity": 100, "raman_active": false, "kinetic_energy": "P 81%, Sn 18%", "motion": "stretches Sn–P antisymmetrically"}, {"frequency_cm-1": 290, "symmetry": "Eg", "relative_intensity": null, "raman_active": true, "kinetic_energy": "P 81%, Sn 18%", "motion": "stretches Sn–P antisymmetrically"}, {"frequency_cm-1": 307, "symmetry": "A1g", "relative_intensity": null, "raman_active": true, "kinetic_energy": "P 100%", "motion": "stretches Sn–P symmetrically"}, {"frequency_cm-1": 309, "symmetry": "A2u (∥ c)", "relative_intensity": 24, "raman_active": false, "kinetic_energy": "P 86%", "motion": "stretches Sn–P antisymmetrically"}, {"frequency_cm-1": 316, "symmetry": "B2u", "relative_intensity": null, "raman_active": false, "kinetic_energy": "P 99%", "motion": "stretches Sn–P symmetrically"}]}, "ground_state": {"method": "r²SCAN+rVV10", "program": "dft", "energy_above_hull_meV_per_atom": 32, "magnetic_order": "none"}, "notes_on_the_results": {"notes": ["The Born charges, as means over directions and each element's atoms, are 2.63 for Ba, 2.37 for Sn and −3.22 for P. A line's dipole needn't follow from the mean Born charges, since their principal values run from −4.09 to −2.50 for P.", "The remaining notes are on the crystal's structure and ground state.", "At its size, the gap in r²SCAN+rVV10 is typically 20 to 40% too narrow, by our tests, and can be under half the real one."]}, "run_times": {"this_property": ["r²SCAN+rVV10 finite-difference Γ-point phonons with their ground state (18 atoms, 72 k-points): 3.0 min on 16 vCPUs (Intel Xeon).", "r²SCAN DFPT permittivity and Born charges with their ground state (18 atoms, 72 k-points, further k-points of its own for the field's response): 67 s on 16 vCPUs (AMD EPYC).", "Together these used 66 vCPU-minutes."]}}